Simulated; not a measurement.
{"formula": "Ti4Fe3Cu", "space_group": "P4/mmm", "property": "orbital make-up of the electronic states", "method": {"name": "r²SCAN, with Löwdin's projections of the states", "program": "our DFT code", "known_error": "In our tests on 61 crystals, our DFT code and VASP agreed within 0.05 eV on a centre and 1 point on a share nine times in ten, but another choice of orbitals often changes a share by 10 to 60% of itself, and typically moves a centre by 0.1 eV, or by 0.3 for an early metal's d and 0.7 for a metal's p."}, "notes": ["Our DFT code projects the states on free atoms' orbitals, made orthogonal by Löwdin's method, and our own script averages over energy, so counts and shares are approximate.", "A shell's centre is the mean energy of the middle 80% of its filled states, over all its element's atoms, and its marks are the means around their 10% and 90% points. Its count includes its share of the bonds, so a formally empty shell has one too.", "Energies are from the Fermi level, and states are counted down to −12 eV, or −17 for Ti 3d. A shell may have gaps between its marks, so its centre is a mean and needn't be a level. Weight in a distant band can pull a mark far out, and the centre too.", "Densities of states are of both spins, and are converged to about 5%, except beside narrow peaks and in dips. Those at the Fermi level are averaged over about 0.1 eV, so beside a steep edge they take in its tail.", "The rest of the states lies in shells that aren't named, such as most elements' outer s, or in no orbital, as between the atoms. Most metals' empty p shells aren't projected on, so their neighbours' counts and shares take in part of that weight.", "The remaining notes are on the crystal's structure and ground state.", "r²SCAN puts the magnetic metals Cr, Fe and Co too low in energy beside many of their compounds, so one that has been made can seem unstable, most of all where that element is among its competing phases.", "r²SCAN can give a metal moments that are too large, or that the real one lacks, and can choose the wrong order."], "values": {"filled_shells": {"Ti 3d": {"electrons_per_atom": 2.9, "centre_eV": -2.01, "lower_mark_eV": -3.9, "upper_mark_eV": -0.5}, "Fe 3d": {"electrons_per_atom": 6.9, "centre_eV": -1.92, "lower_mark_eV": -3.3, "upper_mark_eV": -0.7}, "Cu 3d": {"electrons_per_atom": 9.6, "centre_eV": -3.5, "lower_mark_eV": -4.2, "upper_mark_eV": -2.4}}, "states_at_the_fermi_level_per_eV_per_atom": 0.71, "mean_states_per_eV_per_atom_in_ranges_from_the_fermi_level": {"−1.5 to 0 eV": 1.08, "−0.3 to 0 eV": 0.87, "0 to 0.3 eV": 0.56, "0 to 1.5 eV": 0.86}, "shares_at_the_fermi_level_percent": {"Ti 3d": 45, "Fe 3d": 28, "Cu 3d": 4, "the rest": 23}, "states_at_the_fermi_level_per_eV_per_atom_of_its_element": {"Ti 3d": 0.64, "Fe 3d": 0.53, "Cu 3d": 0.21}}, "structure": {"cell": {"a": 2.995, "c": 12.049}, "sites": [["Ti", "2g", 0, 0, 0.1221], ["Ti", "2g", 0, 0, 0.3657], ["Fe", "1c", 0.5, 0.5, 0], ["Fe", "2h", 0.5, 0.5, 0.2496], ["Cu", "1d", 0.5, 0.5, 0.5]], "relaxed_in": "r²SCAN", "starting_structure": "a calculated one from the Alexandria database"}, "ground_state": {"method": "r²SCAN", "program": "our DFT code", "energy_above_hull_meV_per_atom": 25, "magnetic_order": "ferrimagnetic"}, "notes_on_the_results": {"notes": ["Within 1.5 eV of the Fermi level the density of states, per eV and atom and averaged over about 0.1 eV, is highest (1.79) at the lower end of that range. Within 1.5 eV of the Fermi level it is lowest (0.50) at +0.25 eV."]}, "run_times": {"this_property": ["Our DFT code, r²SCAN single point with density of states, 2 runs (8 atoms, 2,904-point k-mesh for the density of states, spin-polarised): 41 s (432 k-points) and 63 s (1,620 k-points) on 16 vCPUs (AMD EPYC)."]}}